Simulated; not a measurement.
{"formula": "LaGaAl", "space_group": "C2/m", "property": "relaxed structure and formation energy", "method": {"name": "r²SCAN", "program": "dft", "known_error": "On alloys and other crystals with few anions or none in our tests, it missed measured formation enthalpies by 0.05 eV per atom and volumes by 1.5% on average. Its competing phases and elements may have used any of our builds. Put on one zero, their energies agreed within 0.13 meV per atom in nine of ten, but about one magnetic run in fifty ended in another state."}, "notes": ["A learned potential took the relaxation's first steps, and DFT finished it. No distortion of lower symmetry was looked for, except any that an order of spins or orbitals brings, so the crystal may be unstable against one.", "The hull is built from a list of measured and predicted phases of these elements, in the same method. Most of those were relaxed by a learned potential and then loosely by DFT, which in a few left the potential's cell as it was.", "The states at the Fermi level are averaged over about 0.1 eV.", "The formation energy is relative to double hcp La, α-Ga and fcc Al."], "structure": {"cell": {"a": 10.926, "b": 4.377, "c": 7.335, "beta": 126.97}, "sites": [["La", "4i", 0.0571, 0, 0.3271], ["Ga", "4i", 0.3086, 0, 0.2443], ["Al", "4i", 0.3488, 0, 0.9145]], "relaxed_in": "r²SCAN", "before_relaxation": {"source": "a guess, made by putting other elements into another crystal's structure, and relaxing or resizing it with learned potentials", "space_group": "C2/m", "cell": {"a": 10.897, "b": 4.402, "c": 7.378, "beta": 127.88}, "sites": [["La", "4i", 0.0558, 0, 0.3229], ["Ga", "4i", 0.3142, 0, 0.2502], ["Al", "4i", 0.3443, 0, 0.9136]]}}, "values": {"formation_energy_eV_per_atom": -0.629, "energy_above_hull_meV_per_atom": 62, "cohesive_energy_eV_per_atom": 4.08, "band_gap_eV": 0.0, "states_at_fermi_level_per_eV_per_atom": 0.44, "unenhanced_sommerfeld_coefficient_mJ_per_K2_per_mol_of_atoms": 1.03, "density_g_per_cm3": 5.58, "volume_Å3_per_atom": 23.35, "magnetic_order": "none", "dimensions_of_bonding": 3, "is_polar": false, "nearest_neighbours_Å": {"Ga–Al": 2.59, "La–Ga": 3.15}, "neighbours": {"La": "6 Ga at 3.15 to 3.66 Å, 6 Al at 3.29 to 3.65 Å and 3 La (1 at 3.44 and 2 at 4.02 Å)", "Ga": "3 Al (2 at 2.59 and 1 at 2.71 Å), 6 La at 3.15 to 3.66 Å and 1 Ga at 3.56 Å", "Al": "3 Ga (2 at 2.59 and 1 at 2.71 Å), 1 Al at 2.74 Å and 5 La (2 at 3.29, 2 at 3.34 and 1 at 3.49 Å)"}, "lowest_mixture_of_other_formulas": [{"formula": "La3Ga4Al2", "space_group": "C2/m", "share_of_atoms": 0.75, "formation_energy_eV_per_atom": -0.731, "structure_is_from": "Alexandria"}, {"formula": "LaAl2", "space_group": "Fd-3m", "share_of_atoms": 0.25, "formation_energy_eV_per_atom": -0.541, "structure_is_from": "the Materials Project"}], "energy_above_that_mixture_meV_per_atom": 55}, "notes_on_the_results": {"notes": ["The crystal lies 62 meV per atom above another structure of this formula, one built by analogy with a form of NdGaAl, in space group P-6m2. That structure has a formation energy of −0.691 eV per atom and 24.7 Å³ per atom, and is listed with 3 atoms in its primitive cell. On its own mesh of k-points, that structure's gap is zero in r²SCAN.", "The relaxed crystal is itself among the listed phases, one built by analogy with a form of TmGaAl.", "No lower state came from starting with parallel or opposed spins."]}, "run_times": {"relaxation_and_ground_state": ["The learned potential PET-MAD, first guess at the structure, which DFT may not use (6 atoms): 11 s on 4 vCPUs (AMD EPYC).", "r²SCAN single point, 9 runs (6 atoms): from 6 s (240 k-points, light settings) to 18 s (240 k-points, spin-polarised, light settings) on 4 vCPUs (Intel Xeon), summing to 1.8 min.", "r²SCAN single point, 4 runs (12 atoms, spin-polarised, light settings): from 14 s (120 k-points) to 19 s (128 k-points) on 16 vCPUs (Intel Xeon), summing to 64 s.", "r²SCAN relaxation (6 atoms, 288 k-points, 6 steps): 16 s on 16 vCPUs (Intel Xeon).", "r²SCAN single point with band energies (6 atoms, 360 k-points, bands at 429 k-points): 16 s on 16 vCPUs (Intel Xeon).", "Together these used 33 vCPU-minutes."]}}